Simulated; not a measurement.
{"formula": "Cd2Si2AsP3", "space_group": "C2", "property": "piezoelectric response", "method": {"name": "r²SCAN, from the Berry phases and stresses of strained cells, the Born charges and the vibrations at Γ, at 0 K", "program": "dft", "known_error": "In our tests of r²SCAN on three crystals like wurtzite, d₃₃ was 2 to 20% from the measured one, and a soft crystal's coefficients, or those whose electrons' and atoms' parts largely cancel, can be much further off."}, "notes": ["The coefficients are the independent ones of one domain, in Voigt's notation, with x along a and y in the plane of a and b. e is for a held strain, and d for a free crystal.", "The remaining notes are on the crystal's structure and ground state.", "The gap in r²SCAN is typically 20 to 30% too narrow, by our tests."], "caution": "Some of these results are doubtful; see the notes after them.", "values": {"largest_longitudinal_e_C_per_m2": 0.14, "largest_longitudinal_d_pC_per_N": 1.2, "largest_shear_d_pC_per_N": 3.2, "size_of_hydrostatic_d_pC_per_N": 0.1, "largest_longitudinal_g_mV_m_per_N": 11.1, "largest_thickness_coupling_k2_percent": 0.1, "largest_shear_thickness_coupling_k2_percent": 0.5, "largest_clamped_film_e31f_C_per_m2": 0.18, "largest_harvesting_figure_GPa": 0.3, "e_C_per_m2": {"e14": -0.08, "e16": -0.05, "e21": -0.15, "e22": 0.01, "e23": 0.16, "e25": 0.08, "e34": 0.08, "e36": 0.13}, "d_pC_per_N": {"d14": -1.6, "d16": -0.8, "d21": -1.6, "d22": 0.1, "d23": 1.5, "d25": 1.0, "d34": 1.5, "d36": 2.4}, "elastic_constants_GPa": {"C11": 130, "C12": 61.9, "C13": 42.2, "C22": 121, "C23": 58.1, "C33": 138, "C44": 51.1, "C55": 33.7, "C66": 54.6, "C15": -18.2, "C25": 3.2, "C35": 10.1, "C46": 1.1}}, "structure": {"cell": {"a": 12.007, "b": 5.73, "c": 5.77, "beta": 118.15}, "sites": [["Cd", "4c", 0.1289, 0, 0.8714], ["Si", "4c", 0.1271, 0.487, 0.3822], ["As", "2a", 0, 0.7015, 0], ["P", "2b", 0, 0.2859, 0.5], ["P", "4c", 0.2497, 0.2394, 0.2969]], "relaxed_in": "r²SCAN", "starting_structure": "a calculated one from the Open Quantum Materials Database"}, "ground_state": {"method": "r²SCAN", "program": "dft", "energy_above_hull_meV_per_atom": 3, "magnetic_order": "none"}, "notes_on_the_results": {"notes": ["The longitudinal e is largest in size along (x, y, z) = (0.17, 0.59, 0.79), at +0.14 C/m². Of that, −0.72 comes from the electrons with the atoms held, and +0.86 from the atoms' shifts.", "A plate's most nearly longitudinal thickness vibration has a coupling k² of up to 0.1%, with the plate's normal along (x, y, z) = (0.13, 0.60, 0.79). Along it, the static permittivity with the cell held is 12.6, and the stiffness against stretching is 149 GPa. A shear thickness vibration's k² is up to 0.5%, with the normal along (x, y, z) = (−0.41, 0.71, 0.58).", "In a film that its substrate holds in the plane, the transverse coefficient e₃₁,f, which is the charge on its faces for a stretch in the plane, is up to 0.18 C/m² in size, with the film's normal along b. The harvesting figure e₃₁,f²/ε is up to 0.3 GPa, with the normal along b, where the film's relative permittivity is 12.7.", "In size, the largest longitudinal d is 1.2 pC/N, along (x, y, z) = (0.13, 0.59, 0.80). The largest voltage coefficient g of a plate with electrodes on its faces, which is d over the free crystal's permittivity, both along its normal, is 11.1 mV m/N, along (x, y, z) = (0.14, 0.59, 0.80). The largest shear coefficient of any cut is 3.2 pC/N in size, with the field along b, and the shear in the plane normal to the field. The hydrostatic coefficient, which is the polarisation that an equal pressure on all sides gives, is 0.1 pC/N in size. For a field along the polar axis, in whichever sense gives the larger result, the least of the three principal strain coefficients is −1.6 pC/N.", "The electrons' and the atoms' parts largely cancel, so e and the figures that follow from it are rough."]}, "run_times": {"this_property": ["r²SCAN DFPT Γ-point phonons, permittivity and Born charges with their ground state (8 atoms, 96 k-points, 768-point k-mesh for the field's response in a reduced basis): 12 min on 16 vCPUs (Intel Xeon).", "r²SCAN single point with Berry-phase polarisation, 9 runs (8 atoms, 6×6×6 k-mesh): 32 to 47 s each on 4 vCPUs (AMD EPYC), summing to 5.6 min.", "Together these used 3.6 vCPU-hours."]}}